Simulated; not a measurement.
{"formula": "CeZn11", "space_group": "I4_1/amd", "property": "optical response and colour of a metal", "method": {"name": "r²SCAN", "program": "dft", "known_error": "In our tests on 21 metals, its reflectance near 633 nm missed the measured one by 4 percentage points in the median, but by 19 to 28 in copper, TiN and AuAl₂, and in an earlier test by 38 in VN."}, "notes": ["The spectrum is that of independent particles, without local fields or spin–orbit coupling. The free electrons' damping isn't calculated, but taken as 0.1 eV. The transitions between bands are smeared by 0.1 eV, and their lifetimes, which would smooth peaks and dips, are left out.", "A reflectance is a flat surface's at normal incidence, and the colour is that of its mirror reflection in daylight. They and ε are means over polarisations. The film is free-standing and has that mean ε, and the sunlight is AM1.5G. The sphere is far smaller than the wavelength, and a value for a range is a mean over photon energy.", "The lowest plasmon is taken as the first energy at which ε₁ rises through zero with an ε₂ under 2, or under 5 if that zero is sharp. The strongest peak of energy loss can lie far higher. Over 8 eV ε₁ often grazes zero, so the plasmon can be many eV wide, and another zero could have counted. Its energy hasn't been tested against measurement.", "The remaining notes are on the crystal's structure and ground state.", "r²SCAN leaves the 4f electron of trivalent Ce at the Fermi level, which can make an insulator a metal. A partly filled 4f shell has several states in r²SCAN, and a calculation can end in one that is up to 0.1 eV per atom above the lowest.", "r²SCAN can give a metal moments that are too large, or that the real one lacks, and can choose the wrong order."], "caution": "Some of these results are doubtful; see the notes after them.", "structure": {"origin_choice": 2, "cell": {"a": 10.504, "c": 6.777}, "sites": [["Ce", "4a", 0, 0.75, 0.125], ["Zn", "4b", 0, 0.25, 0.375], ["Zn", "8d", 0, 0, 0.5], ["Zn", "32i", 0.1223, 0.0445, 0.1786]], "relaxed_in": "r²SCAN", "starting_structure": "a measured one from the Crystallography Open Database"}, "values": {"unscreened_plasma_energy_of_free_electrons_eV": 3.32, "least_unscreened_plasma_energy_over_polarisations_eV": 3.14, "polarisation_of_plasmon_and_onset": "along c", "lowest_plasmon_eV": 12.41, "interband_onset_eV": null, "reflectance_percent": {"450 nm": 66, "550 nm": 65, "633 nm": 67, "650 nm": 67}, "permittivity_at_633_nm": {"ε1": -8.3, "ε2": 38}, "interband_ε2": {"0.5 eV": 79, "0.75 eV": 53, "1 eV": 39, "1.25 eV": 42, "1.5 eV": 49, "2 eV": 36, "3 eV": 20, "5 eV": 5.0}, "plasmonic_quality_−ε1/ε2_at_633_nm": 0.22, "colour_CIELAB": {"L*": 85, "a*": 1, "b*": 0, "C*": 1}, "sunlight_absorbed_by_an_opaque_piece_percent": 34, "daylight_through_a_10_nm_film_percent": 12, "width_of_hyperbolic_range_eV": 0.0, "absorption_of_a_small_sphere_in_water_um2_per_um3": {"400 to 700 nm": 9.1, "700 to 1350 nm": 3.0}, "mean_interband_ε2_from_800_to_2500_nm": 49}, "ground_state": {"method": "r²SCAN", "program": "dft", "energy_above_hull_meV_per_atom": 0, "magnetic_order": "antiferromagnetic"}, "notes_on_the_results": {"notes": ["The free electrons' plasma energy is 3.32 eV (3.2 across c and 3.6 along c). The plasmon is given for light polarised along c, where the crystal conducts best. That polarisation's ε₁ first rises through zero at 0.98 eV, but with an ε₂ of 43 that is too damped to count as a plasmon. The lowest zero that is sharp, or has little loss, is the plasmon at 12.41 eV.", "For light polarised along c, the ε₂ of the transitions between bands is already over 1 at 0.3 eV, the lowest energy that is looked at, so no onset is given. A clear window, in which it stays under 1 just above the plasmon, is looked for only where the plasmon lies under 5 eV.", "At 633 nm, depending on the polarisation, it reflects 66% across c and 69% along c, a contrast of 3 points.", "The absorption of a small sphere of it in water has no strong, clear peak between 0.5 and 5 eV, but rises to 62 μm² per μm³ by 5 eV. The sphere's plasmon needs ε₁ near −3.5 and a small ε₂.", "From 1.56 eV to 1.79 eV, ε₁ is negative for one polarisation and positive for another, and that is the widest of several such stretches. But to count as hyperbolic it has to be larger in size than ε₂ in both, and no such range is 0.05 eV wide. Within that stretch it comes nearest at 1.66 eV, where ε is 4.6 + 42i across c and −6.0 + 52i along c.", "These are the figures of the magnetic order that is given, and can change much with that order. The plasma energy and colour can be far off if the moments are false. Correlation, which makes the electrons of a narrow f band heavier, is left out, so the real plasma energies are probably lower. Its magnetic order, with its orbitals, has less symmetry than the structure, and so adds to any difference between polarisations. Domains, or warmth, would average that part out. r²SCAN misplaces the f levels of Ce, so the transitions from or to them are unreliable.", "The remaining notes are on the crystal's structure and ground state.", "Learned potentials relaxed some other structures of this formula and put them higher, and DFT didn't calculate them, so one may still be lower."]}, "run_times": {"this_property": ["r²SCAN single point with independent-particle optics, with its SCF unconverged, 2 runs (48 atoms, 128 k-points, 272 empty bands, spin-polarised): 42 to 81 min each on 16 vCPUs (AMD EPYC).", "r²SCAN single point with independent-particle optics (48 atoms, 128 k-points, 272 empty bands, k·p interpolation between the k-points, spin-polarised): 4.8 h on 32 vCPUs (AMD EPYC).", "Together these used 187 vCPU-hours."]}}